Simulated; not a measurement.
{"material": "Pnma LaScO₃(100) on monolayer WSe₂", "what": "A dielectric film's permittivity, and the inverse capacitance of its ideal interface, calculated in r²SCAN+rVV10", "check_against_measurements": "The interface capacitance from this method failed its check against measurements, so it is only an ideal, abrupt interface's and shouldn't be taken for a real device's. On six measured capacitors it did worse than guessing, being about 60 m²/F too low for two of amorphous Al₂O₃, for which sapphire stood in, and from 7 too low to 9 too high for the others. The permittivities were far better than guessing, but also missed the bars that were set beforehand: the static one through a few crystals with soft modes, and the electronic one narrowly.", "cell": {"method": "Both lattices are from r²SCAN+rVV10 in VASP, and the channel is strained to fit the film. This is the pair's smallest fit, whose faces needn't be those that would grow. The learned potential PET-MAD, with D3's dispersion, relaxed 32 placings and chose the endings and how the two lie, on a thicker channel that was then cut to one layer. r²SCAN+rVV10 in our DFT code then relaxed the stack to 0.01 eV/Å, within any symmetry that it nearly had, and with the channel's furthest plane of atoms held where that potential left it. The DFT runs have no spin. It wasn't searched for unstable modes, and nothing tests whether the two would react.", "film": {"bulk_lattice_lengths_A": [5.786, 8.083, 5.672], "atoms": 180, "thickness_between_outer_atoms_A": 24.8, "plane_at_the_interface_before_relaxing": "4 O"}, "channel": {"bulk_lattice_lengths_A": [3.299, 3.299, 13.083], "atoms": 30, "thickness_between_outer_atoms_A": 3.4, "plane_at_the_interface_before_relaxing": "10 Se", "strain_in_the_plane": "−0.7% and −2.0%"}, "shortest_distance_across": "3.05 Å, from the channel's Se to the film's O"}, "warnings": ["The film meets the channel with a bare cut of its crystal, whose atoms lack neighbours. A real, passivated face may lie further off, and each Å of vacuum adds 11.3 m²/F."], "definitions": "The permittivity is along the film's normal. For a film of thickness t, 1/C per area is t/(ε ε₀) plus this one interface's inverse capacitance, and a capacitor's other interface adds its own. t counts from where the film would begin if all its atoms had the density of its middle, and each Å by which that plane is moved into the film adds 11.29/ε m²/F. A negative value only means that the film acts thinner than t. The added oxide thickness is the same quantity in Å of SiO₂. The channel's quantum capacitance is left out, and is a further term in series, which can be far larger. Here t counts from 2.04 Å above the channel's highest atom. Our DFT code's own output counts t from the input's dielectric_boundary, midway between the two sides, so it prints another value.", "with_relaxed_ions": {"method": "r²SCAN+rVV10, on 6×3 k-points with 0.026 eV of Fermi–Dirac smearing. A charged sheet over the film draws in 3×10¹² electrons per cm², and the values come from a straight line through the potential's change in the film. The ions relax in its field, at 0 K, with the film free along its normal and in shear but clamped in its plane. Constant forces cancel those that the first relaxation left.", "program": "Our DFT code (PAW, 500 eV)", "known_error": "The permittivity was a median of 4% from measurements at room temperature, on 39 crystals, but four of the five measured above 30 came out 18 to 110% too high. The inverse capacitance failed its check, and in trials on about 40 stacks a thicker film, a tighter relaxation or an electrode's finer k-mesh moved it by up to 0.8 m²/F, but for one that then fell into another structure.", "warnings": ["Some of these results are doubtful; see the notes after them."], "errors_from_the_lines_bend_and_any_leak_alone": {"permittivity": 0.3, "inverse_capacitance_m2_per_F": 0.07}, "static_permittivity": 27.7, "inverse_interface_capacitance_m2_per_F": 4.0, "added_oxide_thickness_A": 1.4, "notes_on_the_results": {"warnings": ["The gate stack's results may be inaccurate because the permittivity varies by 1.2% near the middle of the film. Use a thicker film of one material."]}}, "with_frozen_ions": {"method": "r²SCAN+rVV10, on 6×3 k-points with 0.026 eV of Fermi–Dirac smearing. A charged sheet over the film draws in 3×10¹² electrons per cm², and the values come from a straight line through the potential's change in the film. The ions are frozen.", "program": "Our DFT code (PAW, 500 eV)", "known_error": "The permittivity was 5% too high on average, against 36 measured crystals. This inverse capacitance wasn't compared with measurements. A k-mesh twice as fine moved it by up to 0.3 m²/F on ten electrodes. VASP repeated it within 0.5 on five of the six stacks that had a value in both codes.", "errors_from_the_lines_bend_and_any_leak_alone": {"permittivity": 0.0004, "inverse_capacitance_m2_per_F": 0.003}, "electronic_permittivity": 4.65, "inverse_interface_capacitance_m2_per_F": 6.4, "added_oxide_thickness_A": 2.2}, "bulk_crystal": {"method": "The dielectric response of the film's bulk crystal in r²SCAN+rVV10, along the film's normal, at 0 K and in a fixed cell", "program": "our DFT code", "known_error": "Against measurements, the electronic value was 5% too high on average (41 crystals). The static one was a median of 5% off (43), but up to 60% too high where a mode is soft, and over three times too high in rutile.", "pressure_at_this_lattice_GPa": -0.8, "static_permittivity": 28.2, "electronic_permittivity": 4.65}, "structure": {"about": "As relaxed above. The first 180 atoms are the film's.", "cell_in_the_plane_A": [[5.672, 0.0], [0.0, 16.166]], "symbols": "O O La O Sc Sc O La O O O O La O Sc Sc O La O O O O La O Sc Sc O La O O O O La O Sc Sc O La O O O O La O Sc Sc O La O O O O La O Sc Sc O La O O O O La O Sc Sc O La O O O O La O Sc Sc O La O O O O La O Sc Sc O La O O O O La O Sc Sc O La O O O O La O Sc Sc O La O O O O La O Sc Sc O La O O O O La O Sc Sc O La O O O O La O Sc Sc O La O O O O La O Sc Sc O La O O O O La O Sc Sc O La O O O O La O Sc Sc O La O O O O La O Sc Sc O La O O Se W Se Se W Se Se W Se Se W Se Se W Se Se W Se Se W Se Se W Se Se W Se Se W Se", "positions_A": "3.72 3.92 36.82; 3.72 0.12 36.82; 2.94 6.06 36.10; 0.49 2.02 36.19; 5.50 0.10 35.90; 5.50 3.95 35.90; 5.29 6.06 35.83; 2.80 2.02 35.79; 1.62 4.42 34.80; 1.62 7.71 34.80; 4.55 3.65 34.18; 4.55 0.40 34.18; 0.09 6.06 33.36; 2.28 2.02 33.25; 2.81 0.01 33.09; 2.81 4.03 33.09; 3.36 6.06 33.01; 5.62 2.02 32.78; 1.16 4.47 31.88; 1.16 7.66 31.88; 3.97 3.64 31.36; 3.97 0.40 31.36; 2.76 6.06 30.46; 0.53 2.02 30.36; -0.02 -0.01 30.18; -0.02 4.05 30.18; 5.10 6.06 30.00; 2.89 2.02 29.94; 1.67 4.47 29.01; 1.67 7.65 29.01; 4.51 3.62 28.48; 4.51 0.42 28.48; 0.05 6.06 27.54; 2.28 2.02 27.49; 2.83 0.00 27.30; 2.83 4.05 27.30; 3.38 6.06 27.11; 5.60 2.02 27.05; 1.15 4.46 26.12; 1.15 7.67 26.12; 3.99 3.62 25.60; 3.99 0.42 25.60; 2.77 6.06 24.66; 0.54 2.02 24.59; -0.01 0.00 24.42; -0.01 4.04 24.42; 5.11 6.06 24.24; 2.89 2.02 24.17; 1.67 4.46 23.24; 1.67 7.67 23.24; 4.50 3.63 22.71; 4.50 0.42 22.71; 0.05 6.07 21.78; 2.28 2.02 21.72; 2.83 0.00 21.53; 2.83 4.04 21.53; 3.38 6.06 21.35; 5.60 2.02 21.29; 1.15 4.46 20.36; 1.15 7.67 20.35; 3.99 3.61 19.83; 3.99 0.43 19.83; 2.77 6.07 18.89; 0.56 2.02 18.83; 0.00 0.01 18.66; 0.00 4.03 18.66; 5.12 6.06 18.48; 2.90 2.02 18.38; 1.68 4.44 17.48; 1.68 7.68 17.48; 4.50 3.62 16.95; 4.50 0.42 16.95; 0.04 6.06 16.06; 2.30 2.02 15.83; 2.85 -0.01 15.75; 2.85 4.05 15.75; 3.37 6.07 15.58; 5.57 2.02 15.48; 1.11 4.43 14.66; 1.09 7.69 14.66; 4.05 3.66 14.04; 4.05 0.38 14.04; 2.87 6.06 13.07; 0.38 2.02 12.99; 0.16 16.08 12.93; 0.16 4.13 12.93; 5.17 6.06 12.65; 2.75 2.02 12.74; 1.96 4.18 12.04; 1.92 7.94 12.01; 3.72 12.01 36.82; 3.72 8.20 36.82; 2.94 14.15 36.10; 0.49 10.11 36.19; 5.50 8.18 35.90; 5.50 12.03 35.90; 5.29 14.15 35.83; 2.80 10.11 35.79; 1.62 12.51 34.80; 1.62 15.79 34.80; 4.55 11.73 34.18; 4.55 8.48 34.18; 0.09 14.15 33.36; 2.28 10.11 33.25; 2.81 8.10 33.09; 2.81 12.11 33.09; 3.36 14.15 33.01; 5.62 10.11 32.78; 1.16 12.55 31.88; 1.16 15.74 31.88; 3.97 11.73 31.36; 3.97 8.48 31.36; 2.76 14.15 30.46; 0.53 10.11 30.36; -0.02 8.07 30.18; -0.02 12.14 30.18; 5.10 14.15 30.00; 2.89 10.11 29.94; 1.67 12.56 29.01; 1.67 15.74 29.01; 4.51 11.71 28.48; 4.51 8.50 28.48; 0.05 14.15 27.54; 2.28 10.11 27.49; 2.83 8.08 27.30; 2.83 12.13 27.30; 3.38 14.15 27.11; 5.60 10.11 27.05; 1.15 12.54 26.12; 1.15 15.75 26.12; 3.99 11.71 25.60; 3.99 8.50 25.60; 2.77 14.15 24.66; 0.54 10.11 24.59; -0.01 8.09 24.42; -0.01 12.13 24.42; 5.11 14.15 24.24; 2.89 10.11 24.17; 1.67 12.54 23.24; 1.67 15.75 23.24; 4.50 11.71 22.71; 4.50 8.50 22.71; 0.05 14.15 21.78; 2.28 10.11 21.72; 2.83 8.09 21.53; 2.83 12.12 21.53; 3.38 14.15 21.35; 5.60 10.11 21.29; 1.15 12.54 20.35; 1.15 15.75 20.36; 3.99 11.70 19.82; 3.99 8.51 19.82; 2.77 14.14 18.89; 0.55 10.11 18.83; 0.00 8.10 18.65; 0.00 12.12 18.65; 5.12 14.15 18.48; 2.89 10.11 18.38; 1.68 12.53 17.48; 1.68 15.77 17.48; 4.50 11.71 16.94; 4.50 8.50 16.94; 0.04 14.15 16.06; 2.29 10.11 15.87; 2.85 8.08 15.74; 2.85 12.13 15.74; 3.37 14.14 15.58; 5.57 10.11 15.48; 1.09 12.52 14.66; 1.11 15.78 14.66; 4.01 11.73 14.01; 4.01 8.48 14.01; 2.87 14.15 13.07; 0.40 10.11 13.01; 0.15 7.99 12.94; 0.15 12.22 12.94; 5.17 14.15 12.65; 2.74 10.11 12.63; 1.92 12.27 12.01; 1.96 16.03 12.04; 3.40 11.72 6.02; 2.44 13.33 7.72; 3.43 11.71 9.38; 3.38 14.95 6.04; 2.42 0.39 7.74; 3.39 14.94 9.40; 0.56 13.34 6.02; 5.27 14.95 7.71; 0.55 13.34 9.39; 3.35 2.02 6.05; 2.42 3.65 7.74; 3.37 2.02 9.40; 0.54 0.41 6.04; 5.26 2.02 7.71; 0.52 0.40 9.40; 3.38 5.26 6.04; 2.44 6.88 7.72; 3.39 5.27 9.40; 0.54 3.64 6.04; 5.27 5.26 7.71; 0.52 3.64 9.40; 3.40 8.49 6.02; 2.45 10.11 7.70; 3.43 8.50 9.38; 0.56 6.87 6.02; 5.30 8.49 7.69; 0.55 6.88 9.39; 0.57 10.11 6.00; 5.30 11.72 7.69; 0.57 10.11 9.38"}, "run_times": ["structure search with the learned potential PET-MAD and D3 (240 atoms): 272 s on 16 vCPUs (Intel Xeon).", "r²SCAN+rVV10 relaxation of the stack in our DFT code (210 atoms): 675 s on 32 vCPUs (AMD EPYC).", "r²SCAN+rVV10 gating of the stack with frozen ions in our DFT code (210 atoms): 1,223 s on 32 vCPUs (AMD EPYC).", "r²SCAN+rVV10 gating of the stack with relaxed ions in our DFT code (210 atoms): 3,083 s on 60 vCPUs (AMD EPYC).", "r²SCAN+rVV10 dielectric response of the bulk crystal in our DFT code (20 atoms): 153 s on 16 vCPUs (AMD EPYC)."]}